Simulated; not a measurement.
{"what": "Modifying a surface, as before an etch: added Br, on bare Ru(0001)", "coverage": "6 Br atoms in the cell, which is 7.9 per nm², or 1/2 for each (1×1) cell of the unreconstructed face", "series": "The coverage changes, through 1, 3, 4, 6, 9 and 12 in the cell.", "method": "Plane-wave PAW DFT in our DFT code, with a smooth cutoff centred on 570 eV, a shifted 4×4 mesh, a dipole correction, and Gaussian smearing of 0.2 eV, extrapolated to zero. Slabs and gases were relaxed in r²SCAN+rVV10. RPBE and rev-vdW-DF2 are single points on the r²SCAN+rVV10 structures and lattice, and of those only rev-vdW-DF2 has dispersion. The cell keeps the untreated lattice, so a modified layer can be strained. Energies have no zero-point, thermal or spin–orbit terms, and none is a barrier. Each slab's energy had a search for lower electronic states, spin-polarised ones included. Each gas is the lowest of a few shapes, in each functional's own lowest spin, which needn't be the measured ground state.", "starting_surface": "Ru₆₀, over 75.6 Å². The slab was cut from the bulk crystal, with 5 atomic layers. The lowest 2 are held at the bulk's places.", "search": "Basin hopping with short anneals, on the learned potentials PET-MAD-XS and PET-MAD-S (1.6), which have no spin, tried 12,659 structures, with the added atoms on the surface, in its bonds and beneath it. The lowest structures at a lower coverage (repeated at other sites) and with other added elements were also tried here, first on a learned potential. The surface's own atoms could move, but none was added or lost. A structure didn't count if a molecule had come off, if two like added atoms had bonded, if one lay among the held atoms, or if it stood over 6 Å above the starting top. DFT calculated 16 of them and relaxed 11, with PET-MAD-S choosing the optimiser's steps. DFT ranked them without spin, apart from the few that had a search for lower states. The lowest in this cell needn't be the real surface's form, nor one that it can reach.", "known_errors": "This kind's check against measurements passed for structures, and missed for energies and levels. In r²SCAN+rVV10, 25 bond lengths of adatoms on metals, Si and Ge were off by a mean 1.3% (0.03 Å), and the commonest site was right in all 30 layers, though for I on Ni(100) the lowest structure was a rebuilt one, and not the measured overlayer. It overbound H, O, Cl and I on metals by a mean 12% of the bond to the free atom (0.41 eV in 14 cases, against a mark of 8%), and by 28% in the four with a halogen. On those 14, rev-vdW-DF2 erred by 12% and RPBE by 5%. They take the lowest calculated coverage, which can be below the measured one. In r²SCAN+rVV10, eight changes of a work function, ionisation energy or electron affinity were off by a mean 38% (0.51 eV, against a mark of 25%), and 11 of 12 measured signs were right. The largest error was 87% (2.6 eV), for O on diamond, where the search found a rebuilt layer that the real surface needn't have. Against nine measured enthalpies of reactions among main-group gases, the bare electronic energies were off by a mean 2% (0.16 eV) in r²SCAN+rVV10, 8% in RPBE, 5% in rev-vdW-DF2 and 2% in HSE06. Against four of tungsten's fluorides, which also lack spin–orbit coupling, r²SCAN+rVV10 overbound by a mean 7% (0.9 eV). Removal energies haven't been checked against measurements, and aren't etch rates. They can jump by several eV between coverages, with how well the hole heals. Of about 1,600 whose remaining atoms another calculation also reached, a fifth were over 10% lower with the rest in its lowest known form. RPBE's removal energies can be far below the others'. In one test each on Si, TiN and HfO₂, relaxing the slabs in RPBE at its own volume raised them by 1, 5 and 19% (up to 0.65 eV), which closed under a fifth of that difference. A second search, twice as hard and from another seed, ended over 0.05 eV a cell above or below the first in 3 of 78 plain overlayers, and in 33 of 76 rebuilt layers. Those 33 differed by a median 3% of the mean reaction energy (0.04 eV), and four by over 10%. On the same structures and one k-point, VASP differed from our DFT code by a mean 0.7% in both 173 reaction energies (0.01 eV) and 100 removal energies (0.03 eV). We relaxed two coverages of N on this face again in r²SCAN+rVV10, on a slab with two more free layers. That raised their mean energies from N₂ by 7 and 18% (0.10 and 0.03 eV), and moved their changes of the work function by under 10%.", "lowest_structure_in_r²SCAN+rVV10": "The added atoms lie on the surface, and break none of its back bonds.", "reaction_energies_eV (negative is downhill)": [{"reaction": "1/2 Br₂(g) → Br(surface)", "mean_from_the_starting_surface": {"r²SCAN+rVV10": -2.26, "RPBE": -1.38, "rev-vdW-DF2": -2.01}, "methods_on_its_sign": "they agree", "mean_from_4_to_6_in_the_cell": {"r²SCAN+rVV10": -1.16, "RPBE": -0.26, "rev-vdW-DF2": -1.0}}, {"reaction": "Br(g) → Br(surface)", "mean_from_the_starting_surface": {"r²SCAN+rVV10": -3.42, "RPBE": -2.5, "rev-vdW-DF2": -3.25}, "methods_on_its_sign": "they agree"}, {"reaction": "HBr(g) → Br(surface) + 1/2 H₂(g)", "mean_from_the_starting_surface": {"r²SCAN+rVV10": -1.73, "RPBE": -0.91, "rev-vdW-DF2": -1.57}, "methods_on_its_sign": "they agree"}], "taking_off_an_atom": {"about": "The energy to take one atom of the surface into the gas, alone or with ligands from within 5 Å. PET-MAD-S ranked up to 12 unlike atoms that have enough within that reach, mostly with only their own and the nearest others, and DFT relaxed what the easiest of those left behind. That had no further search, so each value is an upper bound on its reaction's energy in this cell. A lone atom was taken from a modified site. Bonds and moves are net changes, since a like atom can drop into the hole. Only these products were tried.", "from_this_surface": [{"leaves_as": "RuBr(g)", "its_unpaired_electrons_in_r²SCAN+rVV10": 3, "energy_eV": {"r²SCAN+rVV10": 6.46, "RPBE": 4.83, "rev-vdW-DF2": 6.81}, "methods_on_the_sign": "they agree", "bonds_cut": {"Ru–Ru": 9, "Ru–Br": 1}, "net_bonds_gained_by_the_rest": {"Ru–Br": 1}, "its_ligands": "It had 1 of its 1 ligand already.", "atoms_tried": 7, "largest_move_of_the_rest_Å": 1.88}, {"leaves_as": "RuBr₃(g)", "its_unpaired_electrons_in_r²SCAN+rVV10": 3, "energy_eV": {"r²SCAN+rVV10": 6.99, "RPBE": 3.99, "rev-vdW-DF2": 6.9}, "methods_on_the_sign": "they agree", "bonds_cut": {"Ru–Ru": 9, "Ru–Br": 5}, "net_bonds_gained_by_the_rest": {"Ru–Br": 2}, "its_ligands": "It had 2 of its 3 ligands, and took 1 from other atoms.", "atoms_tried": 7, "largest_move_of_the_rest_Å": 0.99}, {"leaves_as": "RuBr₄(g)", "its_unpaired_electrons_in_r²SCAN+rVV10": 4, "energy_eV": {"r²SCAN+rVV10": 8.7, "RPBE": 4.89, "rev-vdW-DF2": 8.04}, "methods_on_the_sign": "they agree", "bonds_cut": {"Ru–Ru": 9, "Ru–Br": 7}, "its_ligands": "It had 1 of its 4 ligands, and took 3 from other atoms.", "atoms_tried": 7, "largest_move_of_the_rest_Å": 1.27}], "from_the_starting_surface": [{"leaves_as": "Ru(g)", "its_unpaired_electrons_in_r²SCAN+rVV10": 4, "energy_eV": {"r²SCAN+rVV10": 8.33, "RPBE": 7.4, "rev-vdW-DF2": 8.71}, "methods_on_the_sign": "they agree", "bonds_cut": {"Ru–Ru": 9}, "atoms_tried": 1, "largest_move_of_the_rest_Å": 0.05}]}, "the_modified_layer": {"about": "All in r²SCAN+rVV10, as means over each group. For the surface's own atoms, two numbers are the values before and after the modification. Bonds are judged by distance. A back bond joins two of the starting surface's atoms, other than H and terminal groups, and counts as broken once it's 25% longer or another atom has gone into it. ICOHP (more negative for a stronger covalent bond, and not a bond energy) and the bond order ICOBI come from our DFT code's own, still provisional projection, and compare only between bonds of the same elements. Bader's charges are left out where their basins are in doubt. Löwdin's depend on the projection, and show only trends.", "added_atoms": [{"atoms": "2 Br, bonded to 2 Ru", "height_over_those_Å": 2.19, "Bader_charge_e": -0.36, "Löwdin_charge_e": -0.2, "Br–Ru": {"length_Å": 2.561, "ICOHP_eV": -2.01, "ICOBI": 0.33}}, {"atoms": "2 Br, bonded to 3 Ru, in an hcp hollow", "height_over_those_Å": 2.08, "Bader_charge_e": -0.32, "Löwdin_charge_e": -0.13, "Br–Ru": {"length_Å": 2.607, "range_Å": [2.55, 2.72], "ICOHP_eV": -1.72, "ICOBI": 0.27}}, {"atoms": "1 Br, bonded to 3 Ru, in an fcc hollow", "height_over_those_Å": 2.07, "Bader_charge_e": -0.34, "Löwdin_charge_e": -0.15, "Br–Ru": {"length_Å": 2.61, "range_Å": [2.57, 2.69], "ICOHP_eV": -1.67, "ICOBI": 0.26}}, {"atoms": "1 Br, bonded to 1 Ru", "height_over_those_Å": 2.42, "Bader_charge_e": -0.42, "Löwdin_charge_e": -0.33, "Br–Ru": {"length_Å": 2.469, "ICOHP_eV": -2.78, "ICOBI": 0.46}}], "lowest_and_highest_added_atom_over_the_starting_top_Å": [2.08, 2.43], "mean_distance_to_the_nearest_like_added_atom_Å": {"Br": 3.36}, "the_surface's_atoms": [{"atoms": "10 Ru, bonded to 1 Br of the added atoms", "rise_Å": -0.01, "Bader_charge_e": [-0.06, 0.13], "change_of_Löwdin_charge_e": 0.11, "back_bonds_an_atom": {"before": 9.0, "kept": 9.0}, "kept_back_bonds": {"to": "Ru", "length_Å": [2.656, 2.65], "ICOHP_eV": [-1.57, -1.52], "ICOBI": [0.358, 0.336]}}, {"atoms": "2 Ru, bonded to 2 Br of the added atoms", "rise_Å": 0.04, "Bader_charge_e": [-0.06, 0.17], "change_of_Löwdin_charge_e": 0.12, "back_bonds_an_atom": {"before": 9.0, "kept": 9.0}, "kept_back_bonds": {"to": "Ru", "length_Å": [2.656, 2.676], "ICOHP_eV": [-1.57, -1.43], "ICOBI": [0.358, 0.316]}}], "broken_back_bonds_in_the_cell": 0}, "levels_eV": {"work_function_before_and_after": {"r²SCAN+rVV10": [5.08, 5.12], "RPBE": [4.8, 4.8], "rev-vdW-DF2": [5.23, 5.11]}, "its_change": {"r²SCAN+rVV10": 0.04, "RPBE": 0.0, "rev-vdW-DF2": -0.13}}, "other_structures": {"others_that_r²SCAN+rVV10_relaxed_to_within_0.01_to_0.2_eV_a_cell": 5, "some_with_other_sites_or_bonds (which needn't be the next lowest)": [{"r²SCAN+rVV10_energy_above_this_one_eV_a_cell": 0.12, "added_atoms": "2 Br bonded to 1 Ru; 2 Br bonded to 3 Ru, in an fcc hollow; 2 Br bonded to 3 Ru, in an hcp hollow. Broken bonds of the surface's own: 0."}]}, "structure": {"about": "Relaxed in r²SCAN+rVV10, in Cartesian Å, and without its 36 deepest atoms.", "cell": [[9.343, 0.0, 0.0], [-4.671, 8.091, 0.0], [0.0, 0.0, 28.0]], "added": ["Br 3.63 0.00 12.88", "Br 6.69 1.86 12.62", "Br 2.02 6.24 12.62", "Br 0.11 0.00 12.55", "Br 1.71 2.93 12.53", "Br -2.97 5.17 12.53"], "others": ["Ru -3.86 6.72 10.49", "Ru 0.81 1.38 10.49", "Ru 3.16 0.00 10.46", "Ru 3.10 8.09 10.44", "Ru 5.46 1.39 10.44", "Ru 0.78 6.70 10.43", "Ru 7.75 2.69 10.43", "Ru 3.08 5.40 10.43", "Ru 3.12 2.70 10.43", "Ru -1.55 5.39 10.43", "Ru 0.77 4.03 10.42", "Ru 5.44 4.06 10.42", "Ru 3.90 6.74 8.43", "Ru -0.77 1.35 8.43", "Ru 1.56 0.00 8.43", "Ru 6.22 0.00 8.40", "Ru 3.88 1.35 8.40", "Ru -0.79 6.75 8.40", "Ru 3.89 4.04 8.39", "Ru -0.78 4.05 8.39", "Ru 6.22 2.70 8.39", "Ru 1.55 5.40 8.39", "Ru 1.56 2.70 8.38", "Ru -3.11 5.39 8.38"]}, "run_times": ["r²SCAN+rVV10 relaxation of the starting surface in our DFT code, with other functionals' single points (60 atoms): 1,466 s on 16 vCPUs (AMD EPYC).", "r²SCAN+rVV10 relaxations of a gas in our DFT code, with other functionals' single points, 8 runs (1 to 5 atoms): 29 to 9,818 s each on 8 vCPUs (AMD EPYC, Intel Xeon).", "relaxations with the treatment undone, on the learned potential PET-MAD-S (1.6): 29 s on 32 vCPUs (AMD EPYC 9755).", "r²SCAN+rVV10 relaxations of the surfaces that products leave behind, in our DFT code, with other functionals' single points, 3 runs (59 to 64 atoms): 719 to 2,966 s each on 32 vCPUs (AMD EPYC, AMD EPYC 9755).", "basin hopping on the learned potentials PET-MAD-XS and PET-MAD-S (1.6), 2 runs (66 atoms): 680 to 740 s each on 16 vCPUs (AMD EPYC, Intel Xeon).", "r²SCAN+rVV10 relaxations of a coverage's candidates in our DFT code, with other functionals' single points (66 atoms): 8,830 s on 32 vCPUs (Intel Xeon).", "relaxations with a learned potential, and not DFT, 2 runs (66 atoms): 1 to 2 s each on one shared H100."]}